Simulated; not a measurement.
{"property": "how strain changes a point defect's energies", "host": "fcc Ag", "formula": "Ag", "defect": "Ni on a site of Ag", "symbol": "Ni_Ag", "method": "Plane-wave PAW DFT, in a supercell of 108 sites with 6×6×6 k-points, Methfessel–Paxton smearing of 0.2 eV and the defect's own symmetry, at 0 K and without vibrations, dispersion or spin–orbit coupling. It started on that site and was rattled and relaxed, and no other site was searched. PBEsol relaxed the atoms to 0.005 eV/Å without strain, and to 0.01 at each strain of the series. r²SCAN and RPBE each moved the atoms again, without strain. Each method has its own lattice and elastic constants, and its cutoff's middle is 390 eV in PBEsol, 570 eV in r²SCAN and 390 eV in RPBE. Each relaxed cell was searched for lower electronic states of that symmetry. A strained one starts from the unstrained structure and magnetic order, so another form may come lower under strain. Dipoles come from the stress less the perfect supercell's, averaged over the defect's own symmetry.", "known_error": "On about 4×4×4 k-points the main method (PBEsol, or RPBE in Fe, Co and Ni) missed 63 measured volumes of solutes and vacancies in elemental metals by just over 25% of their mean size on average, with every clear sign right, which narrowly fails a mark that was set beforehand. It was worst in iron and for both vacancies that were checked, whose contractions came out about twice the measured ones. No compound was checked. The series' departures from straight lines depend on the k-mesh, and are unsure.", "definitions": "Strain and stress are positive in tension. The conventional cell's a lies along x and its b in the plane of x and y, and tensors are listed as xx, yy, zz, yz, xz and xy. The elastic dipole is minus the formation energy's slope in the strain, with the atoms' chemical potentials fixed. The relaxation volume is that energy's slope in the pressure, where 1 Å³ is 6.24 meV/GPa. It's the crystal's change of volume at a fixed number of sites. An atom's listed neighbours are only its nearest, and may leave out bonds that are over about a tenth longer. Under biaxial strain the crystal is a film on the named plane with a free face, and under uniaxial stress a bar along the named direction with free sides, both by linear elasticity.", "notes": ["In this host even 6×6×6 k-points leave a solute's relaxation volume somewhat uncertain. "], "host_crystal": {"space_group": "Fm-3m", "a_b_c_Å": {"PBEsol": [4.054, 4.054, 4.054], "r²SCAN": [4.105, 4.105, 4.105], "RPBE": [4.211, 4.211, 4.211]}, "volume_per_atom_Å3": {"PBEsol": 16.65, "r²SCAN": 17.29, "RPBE": 18.67}, "bulk_modulus_GPa": {"PBEsol": 119, "r²SCAN": 103, "RPBE": 74}, "elastic_constants_in_PBEsol_GPa": {"C11": 144, "C12": 106, "C44": 53}}, "structure_in_PBEsol": {"point_group_within_0.04_Å": "m-3m", "in_words": "One Ni has 12 Ag at 2.81 Å, and lies on a site of Ag, which in the perfect crystal has 12 neighbours at a mean 2.87 Å.", "nearest_atoms_Å": ["Ni 0.00 0.00 0.00", "Ag 0.00 -1.99 1.99", "Ag -1.99 1.99 0.00", "Ag -1.99 0.00 1.99", "Ag 0.00 1.99 1.99", "Ag 1.99 -1.99 0.00", "Ag -1.99 0.00 -1.99", "Ag 0.00 1.99 -1.99", "Ag 1.99 1.99 0.00", "Ag 1.99 0.00 -1.99", "Ag -1.99 -1.99 0.00", "Ag 1.99 0.00 1.99", "Ag 0.00 -1.99 -1.99"]}, "Bader_charges_and_volumes_in_PBEsol": "Ni +0.08 e and 13.4 Å³", "elastic_dipole_eV": {"PBEsol": [-4.7, -4.7, -4.7, 0.0, 0.0, 0.0], "r²SCAN": [-4.7, -4.7, -4.7, 0.0, 0.0, 0.0], "RPBE": [-3.8, -3.8, -3.8, 0.0, 0.0, 0.0]}, "relaxation_volume_Å3": {"PBEsol": -6.4, "r²SCAN": -7.2, "RPBE": -8.2}, "slopes_of_the_formation_energy": {"meV_per_%_of_biaxial_strain": {"(1 1 1)": {"PBEsol": 53, "r²SCAN": 51, "RPBE": 44}}, "meV_per_%_of_strain_under_uniaxial_stress": {"[1 0 0]": {"PBEsol": 7, "r²SCAN": 7, "RPBE": 6}}}, "agreement_of_the_methods": "Each of the defect's volumes and slopes has 3 methods. Of the 2 that aren't close to zero, they agree on every sign, and their range is a median 20% of the largest size.", "series_in_PBEsol": {"hydrostatic_pressure": {"volume_change_%": [-1.5, 0.0, 1.5], "pressure_GPa": [1.87, 0.0, -1.7], "defect": {"change_in_formation_energy_meV": [-73, 0, 69], "mean_distance_from_Ni_to_its_12_nearest_Ag_Å": [2.797, 2.811, 2.825]}}, "biaxial_strain_on_(1 1 1)": {"strain_%": [-2.0, -1.0, 0.0, 1.0, 2.0], "stress_GPa": [-4.72, -2.18, 0.0, 1.84, 3.35], "volume_change_per_unit_strain": 1.12, "defect": {"change_in_formation_energy_meV": [-99, -50, 0, 57, 115], "mean_distance_from_Ni_to_its_12_nearest_Ag_Å": [2.792, 2.801, 2.811, 2.821, 2.83]}}, "uniaxial_stress_along_[1 0 0]": {"strain_%": [-1.0, 0.0, 1.0], "stress_GPa": [-0.51, 0.0, 0.56], "volume_change_per_unit_strain": 0.15, "defect": {"change_in_formation_energy_meV": [-7, 0, 8], "mean_distance_from_Ni_to_its_12_nearest_Ag_Å": [2.81, 2.811, 2.812]}}}, "run_times": ["PBEsol relaxation, in the DFT code (108 atoms): 175 s on 16 vCPUs (Intel Xeon).", "PBEsol relaxation and search for lower states of the perfect supercell, in the DFT code (108 atoms): 148 s on 16 vCPUs (AMD EPYC).", "PBEsol relaxation and search for lower states, in the DFT code (108 atoms): 973 s on 16 vCPUs (Intel Xeon).", "PBEsol relaxations and searches for lower states under strain of the perfect supercell, in the DFT code, 2 runs (108 atoms): 435 to 941 s each on 16 vCPUs (AMD EPYC).", "PBEsol relaxations and searches for lower states under strain, in the DFT code, 2 runs (108 atoms): 1,208 to 1,931 s each on 16 vCPUs (Intel Xeon).", "PBEsol relaxations and searches for lower states under strain of the perfect supercell, in the DFT code, in which at least one calculation stopped for want of memory (108 atoms): 2,046 s on 16 vCPUs (AMD EPYC).", "PBEsol relaxations and searches for lower states under strain of the perfect supercell, in the DFT code (108 atoms): 1,536 s on 32 vCPUs (Intel Xeon).", "PBEsol relaxations and searches for lower states under strain, in the DFT code, in which at least one calculation stopped for want of memory (108 atoms): 1,212 s on 16 vCPUs (Intel Xeon).", "PBEsol relaxations and searches for lower states under strain, in the DFT code (108 atoms): 4,397 s on 32 vCPUs (Intel Xeon).", "r²SCAN relaxation and search for lower states of the perfect supercell, in the DFT code (108 atoms): 172 s on 16 vCPUs (AMD EPYC).", "r²SCAN relaxation and search for lower states, in the DFT code (108 atoms): 1,092 s on 16 vCPUs (Intel Xeon).", "RPBE relaxation and search for lower states of the perfect supercell, in the DFT code (108 atoms): 187 s on 16 vCPUs (AMD EPYC).", "RPBE relaxation and search for lower states, in the DFT code (108 atoms): 673 s on 16 vCPUs (AMD EPYC)."]}